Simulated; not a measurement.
{"formula": "Mg2Ta2VO8", "space_group": "C2/c", "property": "effective masses", "method": {"name": "r²SCAN+U without spin–orbit coupling or phonons, as the bare bands' conductivity masses, averaged over each edge's carriers at 300 K", "program": "The DFT code and BoltzTraP2 26.3.1"}, "notes": ["A carrier's mass is the harmonic mean over directions.", "The distance to the next band is the least at one k-point, among the states within 0.1 eV of the edge.", "Spin–orbit coupling on its heavy atoms can change the masses markedly.", "The moments are held in their order, which a real crystal may have lost at 300 K. Another order, even of nearly the same energy, can halve or double a heavy mass.", "Values are capped at 50 mₑ. A heavier mass is only rough, and the interpolation's noise can make it far too light.", "These masses can depend strongly on the U, and with the same U two codes differed by a quarter in one of our tests. Real carriers in such a crystal may hop as small polarons, which are left out.", "Coordinates of k are in the reciprocal axes of the conventional cell.", "The remaining notes are on the crystal's structure and ground state.", "In our tests on oxides, the gap in r²SCAN with a U missed measured ones by 0.5 eV on average, and was about as often too wide as too narrow.", "r²SCAN+U can choose the wrong magnetic order, or give one to a crystal that really has none."], "caution": "Some of these results are doubtful; see the notes after them.", "structure": {"cell": {"a": 19.021, "b": 5.955, "c": 5.157, "beta": 89.65}, "sites": [["Mg", "8f", 0.2279, 0.1419, 0.2462], ["Ta", "8f", 0.1167, 0.3355, 0.7472], ["V", "4e", 0, 0.1418, 0.25], ["O", "8f", 0.0602, 0.1257, 0.5941], ["O", "8f", 0.0717, 0.3897, 0.0831], ["O", "8f", 0.1869, 0.397, 0.4564], ["O", "8f", 0.1914, 0.1459, 0.8834]], "relaxed_in": "r²SCAN+U (U = 1 eV on V)", "starting_structure": "a calculated one from the Materials Project"}, "values": {"electron_mass_mₑ": 4.0, "electron_masses_by_direction_mₑ": {"at 25° from the normal to the ab plane": 2.6, "at 25° from a": 3.9, "along b": 9.7}, "electron_density_of_states_mass_mₑ": 8.4, "effective_density_of_conduction_states_at_300_K_per_cm3": 6.1e+20, "conduction_bottom_at": "near k = (0, 0.3, 0.5)", "distance_to_the_next_conduction_band_of_its_spin_eV": 0.0, "hole_mass_mₑ": 14, "hole_masses_by_direction_mₑ": {"along b": 5.5, "along c": 29, "along a": "over 50"}, "hole_density_of_states_mass_mₑ": 16, "effective_density_of_valence_states_at_300_K_per_cm3": 1.6e+21, "valence_top_at": "zone-boundary point k = (0.5, 0.5, 0.5)", "distance_to_the_next_valence_band_of_its_spin_eV": 0.02}, "ground_state": {"method": "r²SCAN+U", "program": "dft", "energy_above_hull_meV_per_atom": 10, "magnetic_order": "antiferromagnetic"}, "notes_on_the_results": {"notes": ["Holes, whose edge lies at the zone-boundary point k = (0.5, 0.5, 0.5): 5.54 mₑ along b, 29.1 along c and 1200 along a, with a harmonic mean of 13.9. Their density-of-states mass, with all bands and valleys, is 15.7 mₑ. At the edge's own wavevector, the next band of its spin lies 0.16 eV lower. Among the states within 0.1 eV of the edge, that vertical distance falls to about 0.02 eV.", "HSE06 puts the conduction bottom near k = (0.04, 0.29, −0.43), so the electrons' masses may differ from these.", "HSE06 puts the valence top near k = (0.27, 0.5, 0), so the holes' masses may differ from these."], "on_the_method": {"known_error": "We have no test on magnets or on bands as narrow as its electrons' and holes', whose masses depend strongly on the functional and the U, and whose real carriers often hop as small polarons."}}, "run_times": {"this_property": ["r²SCAN+U single point with band energies, 6 runs (26 atoms, 160 k-points, spin-polarised): from 38 s (bands at 2 k-points) to 5.4 min (bands at 320 k-points) on 16 vCPUs, summing to 20 min.", "BoltzTraP2, band interpolation and Boltzmann transport (26 atoms, 14 bands, 510 irreducible k-points): 8 s on 4 vCPUs (AMD EPYC).", "Together these used 5.4 vCPU-hours."]}}